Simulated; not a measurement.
{"formula": "Ba7Nb(BO3)6", "space_group": "R-3", "property": "electric field gradients and quadrupole couplings", "method": {"name": "r²SCAN", "program": "dft", "known_error": "In our tests on 74 crystals, none a known magnet or with a U, 83 quadrupole couplings lay typically 10% from the measured ones, but small ones can be far off, and in four salts with nearly degenerate d orbitals Fe's Mössbauer splittings were mostly 1.6 to 3 times too large."}, "notes": ["The gradients are for atoms at rest. Vzz is the tensor's principal value of largest size. A coupling is the size of eQVzz/h, for the isotope's tabulated quadrupole moment Q (Stone, IAEA, INDC(NDS)-0833, 2021). A site's number counts its element's sites in the structure's order.", "The gradients are those of the magnetic state, whose order, uneven filling of the orbitals or slight distortion can give a site a gradient or an asymmetry that the structure's symmetry forbids. Where it makes a site's atoms differ, the largest is given. An NQR line leaves out the hyperfine field of that order, which would split it.", "The remaining notes are on the crystal's structure and ground state.", "r²SCAN can choose the wrong magnetic order, or give one to a crystal that really has none."], "caution": "Some of these results are doubtful; see the notes after them.", "structure": {"cell": {"a": 13.136, "c": 9.599}, "sites": [["Ba", "3a", 0, 0, 0], ["Ba", "18f", 0.0384, 0.4677, 0.3057], ["Nb", "3b", 0, 0, 0.5], ["B", "18f", 0.0582, 0.1936, 0.2513], ["O", "18f", -0.0043, 0.7468, 0.7949], ["O", "18f", 0.0377, 0.1502, 0.3899], ["O", "18f", 0.0417, 0.8656, 0.1717]], "relaxed_in": "r²SCAN", "starting_structure": "a guess, made by putting other elements into another crystal's structure, and relaxing or resizing it with learned potentials"}, "values": {"sites": {"Ba1": {"Vzz_1e21_V_per_m2": -7.72, "asymmetry": 0.0, "isotope": "137Ba", "quadrupole_coupling_size_MHz": 44.0, "highest_NQR_line_MHz": 22.0}, "Ba2": {"Vzz_1e21_V_per_m2": -14.0, "asymmetry": 0.63, "isotope": "137Ba", "quadrupole_coupling_size_MHz": 79.7, "highest_NQR_line_MHz": 42.4}, "Nb": {"Vzz_1e21_V_per_m2": -12.0, "asymmetry": 0.0, "isotope": "93Nb", "quadrupole_coupling_size_MHz": 93.0, "highest_NQR_line_MHz": 15.5}, "B": {"Vzz_1e21_V_per_m2": 2.58, "asymmetry": 0.38, "Vzz_axis": "at 90° to its shortest bond (to O)", "isotope": "11B", "quadrupole_coupling_size_MHz": 2.53, "highest_NQR_line_MHz": 1.29}, "O1": {"Vzz_1e21_V_per_m2": -5.96, "asymmetry": 0.44, "isotope": "17O", "quadrupole_coupling_size_MHz": 3.69, "highest_NQR_line_MHz": 1.07}, "O2": {"Vzz_1e21_V_per_m2": 5.71, "asymmetry": 0.85, "isotope": "17O", "quadrupole_coupling_size_MHz": 3.53, "highest_NQR_line_MHz": 0.958}, "O3": {"Vzz_1e21_V_per_m2": -6.37, "asymmetry": 0.6, "isotope": "17O", "quadrupole_coupling_size_MHz": 3.94, "highest_NQR_line_MHz": 1.11}}}, "ground_state": {"method": "r²SCAN", "program": "dft", "energy_above_hull_meV_per_atom": 9, "magnetic_order": "ferromagnetic", "kind_of_order_is_decided_in_this_method": false}, "notes_on_the_results": {"notes": ["By Löwdin's projections, B's p orbital along the axis of Vzz holds 0.56 electrons, and the two across it 0.65 each on average. These counts move charge from anions to cations, so they compare only between sites with like neighbours, and to about 0.03 electron. In our tests an imbalance of under 0.2 electron followed the gradient poorly.", "Where the asymmetry is near 1, Vzz's sign and axis say little.", "The remaining notes are on the crystal's structure and ground state.", "The magnetic order is undecided, since the lowest states are too close to rank with confidence. The spins lie 8.2 Å or more apart and hardly couple, so they would be paramagnetic at all but the lowest temperatures.", "Without a U, the gap in r²SCAN of a compound with moments on an open d shell can be several times too narrow."]}, "run_times": {"this_property": ["r²SCAN single point with electric field gradients (32 atoms, 128 k-points, spin-polarised): 38 s on 16 vCPUs (AMD EPYC).", "r²SCAN single point (32 atoms, 128 k-points, spin-polarised): 57 s on 16 vCPUs (AMD EPYC).", "Together these used 25 vCPU-minutes."]}}